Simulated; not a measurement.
{"formula": "W2SeS3", "space_group": "P-6m2", "property": "Bader charges", "method": {"name": "r²SCAN+rVV10, with Bader's analysis of the density", "program": "our DFT code", "known_error": "In our tests on over 100 crystals, our DFT code's and VASP's mean charges of an element differed by 0.01 e in the median, and by about 0.3 e at most, in perchlorates, where our DFT code's match a calculation with all the electrons."}, "notes": ["Sites are numbered by element in the order of the structure's list, and are given only where an element's atoms differ by 0.05 e or more.", "A Bader charge is not an oxidation state: in a salt it's usually smaller, and in an alloy it also counts how the atoms share the space.", "Our own script averages the atoms' charges, and gives any maximum of the density on a bond between two like atoms of a non-metal or metalloid to those atoms.", "The values leave out spin–orbit coupling.", "The remaining notes are on the crystal's structure and ground state.", "With spin–orbit coupling a gap in r²SCAN+rVV10 is usually too narrow, so it needn't be nearer the real one than the gap without."], "caution": "The crystal's structure or ground state is in some doubt; see the notes after the results.", "structure": {"cell": {"a": 3.2, "c": 25.322}, "sites": [["W", "1a", 0, 0, 0], ["W", "1b", 0, 0, 0.5], ["W", "2h", "1/3", "2/3", 0.2457], ["Se", "2h", "1/3", "2/3", 0.4328], ["S", "2g", 0, 0, 0.1844], ["S", "2g", 0, 0, 0.307], ["S", "2h", "1/3", "2/3", 0.0613]], "relaxed_in": "r²SCAN+rVV10", "starting_structure": "a calculated one from the Alexandria database"}, "values": {"mean_charges_e": {"W": 1.38, "Se": -0.56, "S": -0.73}, "charges_of_unlike_sites_e": {"W1": 1.47, "W2": 1.13, "W3": 1.47}, "mean_basin_volumes_Å3": {"W": 13.1, "Se": 22.8, "S": 21.2}}, "ground_state": {"method": "r²SCAN+rVV10", "program": "our DFT code", "energy_above_hull_meV_per_atom": 10, "magnetic_order": "none"}, "notes_on_the_results": {"notes": ["The remaining notes are on the crystal's structure and ground state.", "The crystal's relaxation began in space group P3m1 with 12 atoms in the primitive cell, and ended within 0.03 Å of the higher symmetry of space group P-6m2.", "At its size, the gap in r²SCAN+rVV10 is typically 20 to 40% too narrow, by our tests, and can be under half the real one."]}, "run_times": {"this_property": ["Our DFT code, r²SCAN+rVV10 single point with Bader charges (12 atoms, 288 k-points): 32 s on 4 vCPUs (AMD EPYC)."]}}